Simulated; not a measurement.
{"formula": "KYO2", "space_group": "P6_3/mmc", "property": "relaxed structure and formation energy", "method": {"name": "r²SCAN", "program": "dft", "known_error": "On oxides and halides in our tests, it missed measured formation enthalpies by 0.07 eV per atom and volumes by 1% on average. Its competing phases and elements may have used any of our builds. Put on one zero, their energies agreed within 0.13 meV per atom in nine of ten, but about one magnetic run in fifty ended in another state."}, "notes": ["A learned potential took the relaxation's first steps, and DFT finished it. No distortion of lower symmetry was looked for, except any that an order of spins or orbitals brings, so the crystal may be unstable against one.", "The hull is built from a list of measured and predicted phases of these elements, in the same method. Most of those were relaxed by a learned potential and then loosely by DFT, which in a few left the potential's cell as it was.", "In our tests the cohesive energies of 22 transition metals missed by 0.4 eV per atom on average, and a compound carries its elements' errors in proportion.", "The formation energy is relative to bcc K, hcp Y (ferromagnetic in r²SCAN, unlike the real metal; the moments lower that metal by about 40 meV per Y atom) and O₂ molecules.", "The gap in r²SCAN is typically 20 to 30% too narrow, by our tests."], "caution": "Some of these results are doubtful; see the notes after them.", "values": {"formation_energy_eV_per_atom": -3.012, "energy_above_hull_meV_per_atom": 0, "cohesive_energy_eV_per_atom": 5.67, "band_gap_eV": 4.69, "gap_is_direct": false, "least_direct_gap_eV": 4.86, "density_g_per_cm3": 4.15, "volume_Å3_per_atom": 16.02, "magnetic_order": "none", "dimensions_of_bonding": 3, "is_polar": false, "nearest_neighbours_Å": {"Y–O": 2.3, "K–O": 2.79}, "neighbours": {"K": "6 O at 2.79 Å [KO₆ trigonal prism]", "Y": "6 O at 2.30 Å [YO₆ octahedron, angles 83 to 97°]", "O": "3 Y at 2.30 Å and 3 K at 2.79 Å"}, "shortest_distances_of_other_pairs_Å": {"K–K": 3.45, "Y–Y": 3.45, "K–Y": 3.69}, "lowest_mixture_of_other_formulas": [{"formula": "Y2O3", "space_group": "Ia-3", "share_of_atoms": 0.5, "formation_energy_eV_per_atom": -3.871, "structure_is_from": "the Materials Project"}, {"formula": "K5YO4", "space_group": "Pbca", "share_of_atoms": 0.5, "formation_energy_eV_per_atom": -1.877, "structure_is_from": "the Materials Project"}], "energy_above_that_mixture_meV_per_atom": -138}, "structure": {"cell": {"a": 3.451, "c": 12.423}, "sites": [["K", "2c", "1/3", "2/3", 0.25], ["Y", "2a", 0, 0, 0], ["O", "4f", "1/3", "2/3", 0.5931]], "relaxed_in": "r²SCAN", "before_relaxation": {"source": "a calculated one from the Alexandria database", "space_group": "P6_3/mmc", "cell": {"a": 3.485, "c": 12.57}, "sites": [["K", "2c", "1/3", "2/3", 0.25], ["Y", "2a", 0, 0, 0], ["O", "4f", "1/3", "2/3", 0.5929]]}}, "notes_on_the_results": {"notes": ["Through its 6 O, Y shares edges with 6 Y. That count leaves out K.", "Another structure of this formula, one from the Materials Project in space group R-3m, lies 3 meV per atom below the crystal, which counts as a tie, and has nearly the same volume.", "The relaxed crystal is itself among the listed phases, one built by analogy with a form of KNdO₂.", "No moments survive from a start with parallel spins.", "The band gap is indirect, from Γ to M. The least direct gap lies at Γ."]}, "run_times": {"relaxation_and_ground_state": ["The learned potential PET-MAD, first guess at the structure, which DFT may not use (8 atoms): 16 s on 4 vCPUs (AMD EPYC).", "r²SCAN single point, 2 runs (8 atoms): 4 s (363 k-points) and 5 s (98 k-points, spin-polarised) on 4 vCPUs (Intel Xeon).", "r²SCAN relaxation (8 atoms, 98 k-points, 5 steps): 7 s on 4 vCPUs (Intel Xeon).", "r²SCAN single point with band energies, 2 runs (8 atoms, 98 k-points): 5 s (bands at 8 k-points) and 6 s (bands at 58 k-points) on 4 vCPUs (Intel Xeon).", "Together these used 2.9 vCPU-minutes."]}}